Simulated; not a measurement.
{"formula": "Y4CoCr3O12", "space_group": "P-1", "property": "magnetic ordering temperature, exchange couplings and magnons", "method": {"name": "r²SCAN+U (U = 2.3 eV on Co and 1 eV on Cr) fit to collinear orders' energies, with a classical Monte Carlo", "program": "The DFT code and UppASD 6.0.2", "known_error": "On oxides and fluorides with a U it was mostly too low, and came within a quarter of the measured ordering temperature for 7 of 9 in our first test but only 1 of 11 in a second, where it gave 0.1 to 2 times the measured one, and it was far too high for a ferromagnetic iodide."}, "notes": ["Those differ slightly, which adds to the error of any difference between the runs, and can by itself fail a check.", "The couplings are from the energies of collinear orders, with the relaxed crystal held. 37 runs were made, in cells of up to 40 atoms. The k-meshes have 24 to 48 points.", "In a ferrimagnet the Curie–Weiss temperature describes only the susceptibility far above the transition, and says little about the transition itself.", "The Curie–Weiss temperature is much rougher than an ordering temperature, and can have the wrong sign where couplings compete.", "A coupling's neighbours are the number of such pairs that an atom of its first site has, on average.", "With the same couplings, quantum spins S would have mean-field and Curie–Weiss temperatures (S + 1)/S times as large as these classical ones.", "With a U the couplings and magnons may still be too strong. Classical spins order too low, which can hide that in the temperature.", "An element's sites are numbered as they come in the structure.", "The remaining notes are on the crystal's structure and ground state.", "In our tests on oxides, the gap in r²SCAN with a U missed measured ones by 0.5 eV on average, and was about as often too wide as too narrow.", "r²SCAN+U can choose the wrong magnetic order, or give one to a crystal that really has none."], "caution": "Some of these results are doubtful; see the notes after them.", "structure": {"cell": {"a": 5.223, "b": 5.51, "c": 7.506, "alpha": 90.28, "beta": 90.11, "gamma": 90.1}, "sites": [["Y", "2i", 0.0164, 0.4309, 0.2478], ["Y", "2i", 0.4806, 0.9334, 0.2481], ["Co", "1a", 0, 0, 0], ["Cr", "1b", 0, 0, 0.5], ["Cr", "1e", 0.5, 0.5, 0], ["Cr", "1h", 0.5, 0.5, 0.5], ["O", "2i", 0.105, 0.9664, 0.7539], ["O", "2i", 0.1921, 0.7017, 0.0529], ["O", "2i", 0.1926, 0.6978, 0.4471], ["O", "2i", 0.3017, 0.197, 0.0531], ["O", "2i", 0.3065, 0.1976, 0.4462], ["O", "2i", 0.3969, 0.4658, 0.7505]], "relaxed_in": "r²SCAN+U (U = 2.3 eV on Co and 1 eV on Cr)", "starting_structure": "a guess, made by putting other elements into another crystal's structure, and relaxing or resizing it with learned potentials"}, "values": {"curie_temperature_K": 165, "mean_field_temperature_K": 208, "curie_weiss_temperature_K": 22, "model_keeps_the_order": true, "magnon_bandwidth_meV": 64, "spin_wave_stiffness_meV_Å2": 428, "exchange_stiffness_pJ_per_m": 2.4, "mean_spins_with_what_they_induce_μB": {"Cr1": 3.0, "Cr2": 3.0, "Cr3": 3.0}, "chief_couplings": [{"pair": "Cr2–Cr3", "distance_Å": 3.75, "neighbours": 2, "spins": "opposed", "J_meV": -4.6}, {"pair": "Cr1–Cr3", "distance_Å": 3.8, "neighbours": 4, "spins": "opposed", "J_meV": -5.3}, {"pair": "Cr2–Cr2", "distance_Å": 5.22, "neighbours": 2, "spins": "parallel", "J_meV": 4.4}, {"pair": "Cr2–Cr2", "distance_Å": 5.51, "neighbours": 2, "spins": "parallel", "J_meV": 4.0}, {"pair": "Cr2–Cr2", "distance_Å": 7.51, "neighbours": 2, "spins": "parallel", "J_meV": 5.0}, {"pair": "Cr2–Cr2", "distance_Å": 7.59, "neighbours": 2, "spins": "parallel", "J_meV": 8.4}, {"pair": "Cr1–Cr2", "distance_Å": 5.33, "neighbours": 4, "spins": "parallel", "J_meV": 3.1}, {"pair": "Cr1–Cr2", "distance_Å": 5.33, "neighbours": 2, "spins": "parallel", "J_meV": 1.0}, {"pair": "Cr1–Cr1", "distance_Å": 7.51, "neighbours": 2, "spins": "parallel", "J_meV": 4.5}, {"pair": "Cr3–Cr3", "distance_Å": 7.51, "neighbours": 2, "spins": "parallel", "J_meV": -1.9}]}, "ground_state": {"method": "r²SCAN+U", "program": "dft", "energy_above_hull_meV_per_atom": 4, "magnetic_order": "ferrimagnetic"}, "notes_on_the_results": {"notes": ["They are fitted to E = −Σ J e·e over pairs of unit vectors, so a positive J favours parallel spins. There are 21 couplings, out to 7.6 Å, which take in those of longer bonds. Of the couplings, 9 are too small to tell from none, and taken as none. The fit has no separate term for 2 bonds within that reach. The fit misses the energies by 0.73 meV per spin, where those energies span 30 meV per spin. So large a misfit could hide weak couplings that matter, so the results are rough.", "All of one atom's couplings add up to: Cr1 +44.7, Cr2 +67.2, Cr3 +26.6 meV. In such a sum each counts as positive where it favours this order. In the model, parallel spins lie 20 meV per spin above this order, with the structure held.", "In the model this order is stable against every small turn, so no spiral, canting or other order lies lower.", "The magnons are from linear spin-wave theory without anisotropy. Their stiffness is the geometric mean of three principal values that run from 300 to 530 meV Å²."]}, "run_times": {"this_property": ["r²SCAN+U single point, 31 runs (spin-polarised): from 10 s (20 atoms, 48 k-points) to 4.1 min (40 atoms, 24 k-points) on 16 vCPUs (AMD EPYC), summing to 44 min.", "r²SCAN+U single point, 6 runs (40 atoms, spin-polarised): from 2.1 min (24 k-points) to 12 min (3×3×3 k-mesh) on 16 vCPUs (AMD EPYC), summing to 47 min.", "UppASD, classical Heisenberg Monte Carlo temperature scan with the model's ground state and spin waves (3 spins and 18 couplings per cell, supercells of some thousands of spins): 17 s on 16 vCPUs (Intel Xeon).", "Together these used 24 vCPU-hours."]}}